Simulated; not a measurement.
{"formula": "LaSc3Au2", "space_group": "Pmc2_1", "property": "Bader charges", "method": {"name": "r²SCAN, with Bader's analysis of the density", "program": "our DFT code", "known_error": "In our tests on over 100 crystals, our DFT code's and VASP's mean charges of an element differed by 0.01 e in the median, and by about 0.3 e at most, in perchlorates, where our DFT code's match a calculation with all the electrons."}, "notes": ["Sites are numbered by element in the order of the structure's list, and are given only where an element's atoms differ by 0.05 e or more.", "A Bader charge is not an oxidation state: in a salt it's usually smaller, and in an alloy it also counts how the atoms share the space.", "Our own script averages the atoms' charges, and gives any maximum of the density on a bond between two like atoms of a non-metal or metalloid to those atoms.", "Electrons between the atoms, as in an electride, count as an atom's unless the density has a maximum there.", "The values leave out spin–orbit coupling."], "structure": {"cell": {"a": 4.742, "b": 8.655, "c": 6.901}, "sites": [["La", "2a", 0, 0.0696, 0], ["Sc", "2a", 0, 0.3413, 0.36], ["Sc", "2b", 0.5, 0.1909, 0.6624], ["Sc", "2b", 0.5, 0.4369, 0.0277], ["Au", "2a", 0, 0.3584, 0.7525], ["Au", "2b", 0.5, 0.1683, 0.2669]], "relaxed_in": "r²SCAN", "starting_structure": "a calculated one from the Alexandria database"}, "values": {"mean_charges_e": {"La": 1.19, "Sc": 1.45, "Au": -2.78}, "charges_of_unlike_sites_e": {"Sc1": 1.48, "Sc2": 1.41, "Sc3": 1.47, "Au1": -2.87, "Au2": -2.68}, "mean_basin_volumes_Å3": {"La": 24.4, "Sc": 13.3, "Au": 38.6}}, "ground_state": {"method": "r²SCAN", "program": "our DFT code", "energy_above_hull_meV_per_atom": 62, "magnetic_order": "none"}, "run_times": {"this_property": ["Our DFT code, r²SCAN single point with Bader charges (12 atoms, 320 k-points): 32 s on 16 vCPUs (Intel Xeon)."]}}